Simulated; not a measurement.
{"formula": "Ti4Ge2CO", "space_group": "P-3m1", "property": "orbital make-up of the electronic states", "method": {"name": "r²SCAN, with Löwdin's projections of the states", "program": "our DFT code", "known_error": "In our tests on 61 crystals, our DFT code and VASP agreed within 0.05 eV on a centre and 1 point on a share nine times in ten, but another choice of orbitals often changes a share by 10 to 60% of itself, and typically moves a centre by 0.1 eV, or by 0.3 for an early metal's d and 0.7 for a metal's p."}, "notes": ["Our DFT code projects the states on free atoms' orbitals, made orthogonal by Löwdin's method, and our own script averages over energy, so counts and shares are approximate.", "A shell's centre is the mean energy of the middle 80% of its filled states, over all its element's atoms, and its marks are the means around their 10% and 90% points. Its count includes its share of the bonds, so a formally empty shell has one too.", "What a shell has below the lowest energy that is counted, as in the 2s bands of N, O and F, is left out, so its count can be short.", "Energies are from the Fermi level, and states are counted down to −12 eV, or −17 for Ge 4s. A shell may have gaps between its marks, so its centre is a mean and needn't be a level. Weight in a distant band can pull a mark far out, and the centre too.", "Densities of states are of both spins, and are converged to about 5%, except beside narrow peaks and in dips. Those at the Fermi level are averaged over about 0.1 eV, so beside a steep edge they take in its tail.", "The rest of the states lies in shells that aren't named, such as most elements' outer s, or in no orbital, as between the atoms. Most metals' empty p shells aren't projected on, so their neighbours' counts and shares take in part of that weight."], "structure": {"cell": {"a": 3.02, "c": 13.139}, "sites": [["Ti", "2d", "1/3", "2/3", 0.0892], ["Ti", "2d", "1/3", "2/3", 0.4031], ["Ge", "2d", "1/3", "2/3", 0.7517], ["C", "1a", 0, 0, 0], ["O", "1b", 0, 0, 0.5]], "relaxed_in": "r²SCAN", "starting_structure": "a calculated one from the Open Quantum Materials Database"}, "values": {"filled_shells": {"Ti 3d": {"electrons_per_atom": 2.9, "centre_eV": -2.59, "lower_mark_eV": -7.4, "upper_mark_eV": -0.4}, "Ge 4s": {"electrons_per_atom": 1.5, "centre_eV": -9.05, "lower_mark_eV": -11.6, "upper_mark_eV": -5.0}, "Ge 4p": {"electrons_per_atom": 2.8, "centre_eV": -3.66, "lower_mark_eV": -7.9, "upper_mark_eV": -1.6}, "C 2p": {"electrons_per_atom": 3.3, "centre_eV": -3.75, "lower_mark_eV": -5.2, "upper_mark_eV": -2.7}, "O 2p": {"electrons_per_atom": 5.0, "centre_eV": -7.56, "lower_mark_eV": -8.4, "upper_mark_eV": -6.4}}, "states_at_the_fermi_level_per_eV_per_atom": 0.48, "mean_states_per_eV_per_atom_in_ranges_from_the_fermi_level": {"−1.5 to 0 eV": 0.41, "−0.3 to 0 eV": 0.45, "0 to 0.3 eV": 0.54, "0 to 1.5 eV": 0.8}, "shares_at_the_fermi_level_percent": {"Ti 3d": 85, "Ge 4p": 7, "O 2p": 3, "C 2p": 1, "Ge 4s": 1, "the rest": 3}, "states_at_the_fermi_level_per_eV_per_atom_of_its_element": {"Ti 3d": 0.81, "Ge 4s": 0.017, "Ge 4p": 0.14, "C 2p": 0.037, "O 2p": 0.099}}, "ground_state": {"method": "r²SCAN", "program": "our DFT code", "energy_above_hull_meV_per_atom": 135, "magnetic_order": "none"}, "notes_on_the_results": {"notes": ["Within 1.5 eV of the Fermi level the density of states, per eV and atom and averaged over about 0.1 eV, is highest (1.01) at +1.25 eV. Within 1.5 eV of the Fermi level it is lowest (0.31) at −1.25 eV."]}, "run_times": {"this_property": ["Our DFT code, r²SCAN single point with density of states (8 atoms, 588 k-points, 3,125-point k-mesh for the density of states): 12 s on 16 vCPUs (AMD EPYC)."]}}